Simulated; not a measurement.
{"formula": "Sc3MgN", "space_group": "Cm", "property": "relaxed structure and formation energy", "method": {"name": "r²SCAN", "program": "dft", "known_error": "On compounds other than oxides and halides in our tests, it missed measured formation enthalpies by 0.06 eV per atom and volumes by 1.6% on average. Its competing phases and elements may have used any of our builds. Put on one zero, their energies agreed within 0.13 meV per atom in nine of ten, but about one magnetic run in fifty ended in another state."}, "notes": ["A learned potential took the relaxation's first steps, and DFT finished it. No distortion of lower symmetry was looked for, except any that an order of spins or orbitals brings, so the crystal may be unstable against one.", "The hull is built from a list of measured and predicted phases of these elements, in the same method. Most of those were relaxed by a learned potential and then loosely by DFT, which in a few left the potential's cell as it was.", "In our tests the cohesive energies of 22 transition metals missed by 0.4 eV per atom on average, and a compound carries its elements' errors in proportion.", "The states at the Fermi level are averaged over about 0.1 eV.", "A label such as Sc1 counts that element's sites, in the structure's order.", "The formation energy is relative to hcp Sc (ferromagnetic in r²SCAN, unlike the real metal; the moments lower that metal by about 40 meV per Sc atom), hcp Mg and N₂ molecules.", "r²SCAN can give a metal moments that are too large, or that the real one lacks, and can choose the wrong order."], "caution": "Some of these results are doubtful; see the notes after them.", "values": {"formation_energy_eV_per_atom": -0.828, "energy_above_hull_meV_per_atom": 74, "cohesive_energy_eV_per_atom": 4.54, "band_gap_eV": 0.0, "states_at_fermi_level_per_eV_per_atom": 0.68, "unenhanced_sommerfeld_coefficient_mJ_per_K2_per_mol_of_atoms": 1.6, "density_g_per_cm3": 3.01, "volume_Å3_per_atom": 19.13, "magnetic_order": "antiferromagnetic", "kind_of_order_is_decided_in_this_method": false, "net_moment_μB_per_formula_unit": 0.0, "dimensions_of_bonding": 3, "is_polar": true, "nearest_neighbours_Å": {"Sc–N": 2.21, "Sc–Sc": 3.06, "Sc–Mg": 3.19}, "neighbours": {"Sc1 and Sc2": "3 N at 2.21 to 2.23 Å, 11 Sc at 3.06 to 3.36 Å and 1 Mg at 3.29 to 3.36 Å", "Sc3 and Sc6": "7 Sc at 3.19 to 3.36 Å and 5 Mg at 3.19 to 3.28 Å", "Sc4": "3 N (2 at 2.21 and 1 at 2.23 Å), 10 Sc at 3.08 to 3.33 Å and 2 Mg at 3.32 Å", "Sc5": "3 N at 2.25 Å, 10 Sc at 3.06 to 3.35 Å and 2 Mg at 3.32 Å", "Mg1 and Mg2": "8 Sc at 3.19 to 3.36 Å and 4 Mg at 3.22 to 3.25 Å", "N1 and N2": "6 Sc at 2.21 to 2.25 Å [NSc₆ octahedron, angles 86 to 94°]"}, "lowest_mixture_of_other_formulas": [{"formula": "Sc4Mg3", "space_group": "I4/mmm", "share_of_atoms": 0.467, "formation_energy_eV_per_atom": -0.036, "structure_is_from": "Alexandria"}, {"formula": "Sc6N5", "space_group": "C2/m", "share_of_atoms": 0.44, "formation_energy_eV_per_atom": -2.002, "structure_is_from": "Alexandria"}, {"formula": "Sc", "share_of_atoms": 0.093}], "energy_above_that_mixture_meV_per_atom": 70}, "structure": {"cell": {"a": 21.26, "b": 3.223, "c": 5.604, "beta": 95.06}, "sites": [["Sc", "2a", 0, 0, 0], ["Sc", "2a", 0.1139, 0, 0.7033], ["Sc", "2a", 0.3678, 0, 0.7912], ["Sc", "2a", 0.4979, 0, 0.5009], ["Sc", "2a", 0.6141, 0, 0.2087], ["Sc", "2a", 0.7456, 0, 0.5842], ["Mg", "2a", 0.2428, 0, 0.0744], ["Mg", "2a", 0.8682, 0, 0.2888], ["N", "2a", 0.0543, 0, 0.3548], ["N", "2a", 0.5562, 0, 0.8519]], "relaxed_in": "r²SCAN", "before_relaxation": {"source": "a calculated one from the Alexandria database", "space_group": "Cm", "cell": {"a": 21.307, "b": 3.226, "c": 5.616, "beta": 94.76}, "sites": [["Sc", "2a", 0, 0, 0], ["Sc", "2a", 0.1151, 0, 0.7008], ["Sc", "2a", 0.3673, 0, 0.7902], ["Sc", "2a", 0.499, 0, 0.5058], ["Sc", "2a", 0.6145, 0, 0.21], ["Sc", "2a", 0.7456, 0, 0.5759], ["Mg", "2a", 0.2436, 0, 0.0623], ["Mg", "2a", 0.8702, 0, 0.2924], ["N", "2a", 0.0549, 0, 0.353], ["N", "2a", 0.5571, 0, 0.856]]}}, "notes_on_the_results": {"notes": ["Through their 3 N, Sc1, Sc2, Sc4 and Sc5 each share edges with 3 Sc, and corners with 9 Sc (Sc–N–Sc 91 to 179°). That count leaves out Mg.", "The crystal lies 74 meV per atom above another structure of this formula, one from Alexandria in space group Pm-3m. That structure has a formation energy of −0.901 eV per atom and 18.4 Å³ per atom, and is listed with 5 atoms in its primitive cell. On its own mesh of k-points, that structure's gap is zero in r²SCAN.", "The magnetic order is undecided, since the lowest states are too close to rank with confidence."]}, "run_times": {"relaxation_and_ground_state": ["The learned potential PET-MAD, first guess at the structure, which DFT may not use (10 atoms): 11 s on 4 vCPUs (AMD EPYC).", "r²SCAN single point, 2 runs (10 atoms): 30 s (192 k-points, light settings) and 60 s (49 k-points, spin-polarised) on 4 vCPUs (Intel Xeon).", "r²SCAN single point, 18 runs (spin-polarised): from 13 s (10 atoms, 192 k-points, light settings) to 8.0 min (20 atoms, 96 k-points, light settings) on 16 vCPUs, summing to 36 min.", "r²SCAN relaxation, 5 runs (spin-polarised): from 35 s (20 atoms, 108 k-points, 4 steps) to 2.0 min (10 atoms, 640 k-points, 5 steps) on 16 vCPUs, summing to 7.3 min.", "r²SCAN single point, 2 runs (spin-polarised, light settings): 1.9 min (10 atoms, 192 k-points) and 8.8 min (20 atoms, 96 k-points) on 16 vCPUs (Intel Xeon).", "r²SCAN single point with band energies (20 atoms, 320 k-points, bands at 180 k-points, spin-polarised): 1.9 min on 16 vCPUs (AMD EPYC).", "Together these used 15 vCPU-hours."]}}